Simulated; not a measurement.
{"formula": "Co3TeO8", "space_group": "R-3m", "property": "magnetic ground state among collinear orders", "method": {"name": "r²SCAN+U+rVV10 (U = 2.3 eV on Co)", "program": "dft", "known_error": "On oxides and halides with a U in our tests, it told rightly whether a magnet has a net moment or is an antiferromagnet in 158 of 184, missed measured ordered moments by 0.3 μB on average, and gave an order to 10 of 11 that really have none. Its competing phases and elements may have used any of our builds. Put on one zero, their energies agreed within 0.13 meV per atom in nine of ten, but about one magnetic run in fifty ended in another state."}, "notes": ["The moments are spins alone, and a site's is that within a sphere whose radius is about 0.4 of its atom's shortest bond.", "A label such as O1 counts that element's sites, in the structure's order.", "The values with spin–orbit coupling rest on a further run, with no atom moved and the spins started along c. All the others leave it out."], "caution": "Some of these results are doubtful; see the notes after them.", "values": {"magnetic_order": "ferromagnetic", "kind_of_order_is_decided_in_this_method": true, "net_moment_μB_per_formula_unit": 1.0, "magnetisation_T": 0.092, "site_moments_μB": {"Co": 0.18, "O1": 0.19}, "spin_polarisation_at_fermi_level_percent": -100, "whole_band_gap_of_the_insulating_spin_eV": 2.6, "with_spin_orbit": {"sizes_of_spin_moments_μB": {"Co": 0.18, "O": {"from": 0.0, "to": 0.19}}, "net_spin_moment_μB_per_formula_unit": 1.0}, "without_it_on_the_same_k_points": {"sizes_of_spin_moments_μB": {"Co": 0.18, "O": {"from": 0.0, "to": 0.19}}, "net_spin_moment_μB_per_formula_unit": 1.0}, "list_of_orders": [{"order": "parallel spins", "energy_meV_per_magnetic_atom": 0}, {"order": "no moments", "energy_meV_per_magnetic_atom": 102}, {"order": "spins opposed in 2/3 of the Co–Co pairs at 2.88 Å, 2/3 at 4.72 Å and 2/3 at 4.99 Å (1.6 μB on Co)", "energy_meV_per_magnetic_atom": 396}, {"order": "spins opposed in 2/3 of the Co–Co pairs at 2.88 Å, 1/3 at 4.72 Å and 2/3 at 4.99 Å (1.6 μB on Co)", "energy_meV_per_magnetic_atom": 397}]}, "structure": {"cell": {"a": 5.757, "c": 13.259}, "sites": [["Co", "9d", 0.5, 0, 0.5], ["Te", "3b", 0, 0, 0.5], ["O", "6c", 0, 0, 0.231], ["O", "18h", 0.1651, 0.8349, 0.0928]], "relaxed_in": "r²SCAN+U+rVV10 (U = 2.3 eV on Co)", "starting_structure": "a calculated one from the Materials Project"}, "ground_state": {"method": "r²SCAN+U+rVV10", "program": "dft", "energy_above_hull_meV_per_atom": 144}, "notes_on_the_results": {"notes": ["By their coarse meshes of k-points, the list's energies can be several meV off.", "The polarisation is averaged over about 0.1 eV, and is negative since it favours the minority spin.", "Another structure of this formula, one from the Materials Project in space group P6_3mc, lies 48 meV per atom below the crystal.", "This is the lowest state found from 14 collinear starts. The list's distances and energies, per Co, are from rougher runs with fewer k-points, on the structure relaxed from parallel spins. The list leaves out further states, from +917 up.", "A run that starts from free atoms' orbitals, with high parallel spins, ends instead in a metal with moments of 2.8 μB. That lies 264 meV per atom above the lowest state that a search of the orbitals finds, with both on a starting guess that a learned potential had relaxed and DFT hadn't.", "It is a half-metal, with its gap in the majority spin.", "The crystal comes out as a metal with its U, which suits insulators: a U favours moments, and an order of charges or orbitals that would open a gap can be missed."]}}